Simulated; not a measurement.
{"formula": "CrV2Te6", "space_group": "C2/m", "property": "one free layer's structure and bands, and the energy to peel it off the crystal", "method": {"name": "r²SCAN+rVV10", "program": "dft", "known_error": "Layers with moments or a Hubbard U are all but untested against measurement, and in our tests of r²SCAN+rVV10 on others its exfoliation energies lay within the wide scatter of measurements for three crystals and 35% under the one measurement for a fourth, and of gapless layers only graphene has been compared, whose work function it put 0.3 eV too low."}, "notes": ["Energies are for each Å² that the layer has in the crystal.", "The layer's values leave out spin–orbit coupling.", "The free layer keeps the order of spins that it has within the crystal, and no other was tried.", "r²SCAN can give a metal moments that the real one lacks, so the layer's may be false, and so may the bands that it has with them.", "The shortest contact between the crystal's layers is Te–Te.", "The layer was relaxed with about 14 Å of vacuum between its images, keeping its symmetry, and wasn't tested for distortions or unstable vibrations. Its cell is converged to about 0.3% by its stress, with any steps made between relaxations in fixed cells.", "The space group and the ground state are the bulk crystal's, as are the sizes of the errors in the later notes, though their warnings about the method hold for the layer too.", "The remaining notes are on the crystal's structure and ground state.", "r²SCAN+rVV10 can give a metal moments that are too large, or that the real one lacks, and can choose the wrong order."], "caution": "Some of these results are doubtful; see the notes after them.", "values": {"exfoliation_energy_meV_per_Å2": null, "exfoliation_energy_without_relaxing_the_layer_meV_per_Å2": 28.4, "layer_band_gap_eV": null, "layer_spacing_in_the_crystal_Å": 6.31, "shortest_contact_between_layers_Å": 3.7}, "structure": {"free_layer": {"layer_group_in_its_standard_setting": "c2/m11", "cell": {"a": 3.588, "b": 9.869, "gamma": 100.47}, "columns": ["element", "x", "y", "height_Å", "moment_within_its_sphere_μB"], "atoms": [["Cr", 0.0, 0.0, 0.0, 2.97], ["V", 0.6746, 0.3492, -0.007, 1.54], ["V", 0.3254, 0.6508, 0.007, 1.54], ["Te", 0.2223, 0.4447, -1.796, -0.14], ["Te", 0.5588, 0.1176, -1.654, -0.14], ["Te", 0.8888, 0.7776, -1.627, -0.15], ["Te", 0.1112, 0.2224, 1.627, -0.15], ["Te", 0.4412, 0.8824, 1.654, -0.14], ["Te", 0.7776, 0.5553, 1.796, -0.14]], "relaxed_in": "r²SCAN+rVV10"}, "bulk_crystal": {"cell": {"a": 14.385, "b": 3.705, "c": 9.103, "beta": 105.11}, "sites": [["Cr", "2a", 0, 0, 0], ["V", "4i", 0.3451, 0, 0.6864], ["Te", "4i", 0.0177, 0, 0.3057], ["Te", "4i", 0.2985, 0, 0.3704], ["Te", "4i", 0.3599, 0, 0.9827]], "relaxed_in": "r²SCAN+rVV10", "starting_structure": "a calculated one, made by putting other elements into a structure from the Materials Project or the Crystallography Open Database and relaxing it with the learned potential PET-OMat"}}, "ground_state": {"method": "r²SCAN+rVV10", "program": "dft", "energy_above_hull_meV_per_atom": 86, "magnetic_order": "ferromagnetic", "kind_of_order_is_decided_in_this_method": false}, "notes_on_the_results": {"notes": ["As the free layer relaxes it breaks or forms bonds (V–V goes from 4.19 to 3.43 Å), so it's no longer the crystal's layer. So the relaxed layer's figures are unreliable, and none is given as a value. Its structure is given as its runs left it.", "The remaining notes are on the crystal's structure and ground state.", "Another structure of this formula, one from OQMD in space group C2/m too, with much the same sites, lies 18 meV per atom below the crystal.", "The magnetic order is undecided, since the lowest states are too close to rank with confidence."]}, "run_times": {"this_property": ["r²SCAN+rVV10 single point, 11 runs (9 atoms, spin-polarised): from 31 s (90 k-points, cell with vacuum) to 2.6 min (990 k-points) on 16 vCPUs, summing to 14 min.", "r²SCAN+rVV10 relaxation in a fixed cell, 6 runs (9 atoms, 90 k-points, spin-polarised, cell with vacuum): from 33 s (4 steps) to 1.7 min (12 steps) on 16 vCPUs (Intel Xeon), summing to 5.2 min.", "r²SCAN+rVV10 single point with band energies (9 atoms, 96 k-points, bands at 123 k-points, spin-polarised, cell with vacuum): 46 s on 16 vCPUs (Intel Xeon).", "Together these used 5.4 vCPU-hours."]}}